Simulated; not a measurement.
{"formula": "Au5Ga2Sn2", "space_group": "C2/m", "property": "optical response and colour of a metal", "method": {"name": "r²SCAN", "program": "dft", "known_error": "In our tests on 21 metals, its reflectance near 633 nm missed the measured one by 4 percentage points in the median, but by 19 to 28 in copper, TiN and AuAl₂, and in an earlier test by 38 in VN."}, "notes": ["The spectrum is that of independent particles, without local fields or spin–orbit coupling. The free electrons' damping isn't calculated, but taken as 0.1 eV. The transitions between bands are smeared by 0.1 eV, and their lifetimes, which would smooth peaks and dips, are left out.", "A reflectance is a flat surface's at normal incidence, and the colour is that of its mirror reflection in daylight. They and ε are means over polarisations. The film is free-standing and has that mean ε, and the sunlight is AM1.5G. The sphere is far smaller than the wavelength, and a value for a range is a mean over photon energy.", "r²SCAN puts the filled d bands of Au too high, so any transitions from them begin too low, in a true metal by some tenths of an eV.", "The lowest plasmon is taken as the first energy at which ε₁ rises through zero with an ε₂ under 2, or under 5 if that zero is sharp. The strongest peak of energy loss can lie far higher. Over 8 eV ε₁ often grazes zero, so the plasmon can be many eV wide, and another zero could have counted. Its energy hasn't been tested against measurement."], "structure": {"cell": {"a": 12.981, "b": 4.459, "c": 8.488, "beta": 127.53}, "sites": [["Au", "2a", 0, 0, 0], ["Au", "4i", 0.1146, 0, 0.6995], ["Au", "4i", 0.3568, 0, 0.7392], ["Ga", "4i", 0.1265, 0, 0.4026], ["Sn", "4i", 0.3706, 0, 0.0864]], "relaxed_in": "r²SCAN", "starting_structure": "a calculated one from the Alexandria database"}, "values": {"unscreened_plasma_energy_of_free_electrons_eV": 5.5, "least_unscreened_plasma_energy_over_polarisations_eV": 4.75, "polarisation_of_plasmon_and_onset": "in the direction in which the crystal conducts best", "lowest_plasmon_eV": 11.55, "interband_onset_eV": null, "reflectance_percent": {"450 nm": 67, "550 nm": 69, "633 nm": 73, "650 nm": 74}, "permittivity_at_633_nm": {"ε1": -18, "ε2": 20}, "interband_ε2": {"0.5 eV": 94, "0.75 eV": 76, "1 eV": 55, "1.25 eV": 44, "1.5 eV": 32, "2 eV": 18, "3 eV": 9.9, "5 eV": 4.4}, "plasmonic_quality_−ε1/ε2_at_633_nm": 0.89, "colour_CIELAB": {"L*": 87, "a*": 2, "b*": 3, "C*": 3}, "sunlight_absorbed_by_an_opaque_piece_percent": 26, "daylight_through_a_10_nm_film_percent": 22, "width_of_hyperbolic_range_eV": 0.0, "absorption_of_a_small_sphere_in_water_um2_per_um3": {"400 to 700 nm": 15, "700 to 1350 nm": 2.9}, "mean_interband_ε2_from_800_to_2500_nm": 58}, "ground_state": {"method": "r²SCAN", "program": "dft", "energy_above_hull_meV_per_atom": 76, "magnetic_order": "none"}, "notes_on_the_results": {"notes": ["The free electrons' plasma energy is 5.50 eV (5.9 along b, 5.8 nearly perpendicular to the bc plane and 4.7 at 9° from c). The plasmon is given for light polarised in the direction in which the crystal conducts best. With the transitions between bands, the lowest plasmon lies at 11.55 eV, where that polarisation's ε₁ rises through zero and ε₂, with the free electrons' part, is 1.5.", "For light polarised in the direction in which the crystal conducts best, the ε₂ of the transitions between bands is already over 1 at 0.3 eV, the lowest energy that is looked at, so no onset is given. A clear window, in which it stays under 1 just above the plasmon, is looked for only where the plasmon lies under 5 eV.", "At 633 nm, depending on the polarisation, the reflectance runs from 70 to 76%, a contrast of 6 points.", "The absorption of a small sphere of it in water has no strong, clear peak between 0.5 and 5 eV, but rises to 120 μm² per μm³ by 5 eV. The sphere's plasmon needs ε₁ near −3.5 and a small ε₂.", "The remaining notes are on the crystal's structure and ground state.", "Another structure of this formula, one from Alexandria in space group C2/m too but with its atoms arranged differently, lies 54 meV per atom below the crystal."]}, "run_times": {"this_property": ["r²SCAN single point with independent-particle optics (9 atoms, 300 k-points, 132 bands, k·p interpolation between the k-points): 4.2 min on 4 vCPUs (Intel Xeon)."]}}